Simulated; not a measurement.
{"film": "amorphous In–Ga–Zn oxide (In:Ga:Zn = 2:1:3)", "defect": "an oxygen vacancy", "method": "Plane-wave PAW DFT in VASP 6.6.1, with the potentials In_d, Ga_d_GW, Zn, O and H, at 450 eV, in a periodic amorphous cell of about 72 metal atoms, made self-consistent at the one k-point (¼, ¼, ¼). Each run begins with a rough one in PBEsol, which in a charged cell gives a BRMIX warning, as it starts from neutral atoms. Every run is a single point at a structure that r²SCAN relaxed in our DFT code, in a cell that a learned potential had quenched. A defect's structure is a minimum from a search about one site. It needn't be the lowest there, nor its charge the stable one. The cell has one defect for about 100 O, and a uniform background cancels any charge. Its O are matched to the perfect film's by the least movement, which also names any vacant site, and a distance from the defect is from the nearest of that site and its H. r²SCAN and LAK are meta-GGAs, and HSE06 is a screened hybrid. A hyperfine coupling, as ESR or ENDOR sees it, is between the cell's one unpaired electron and a nucleus, with the atoms at rest, scalar relativity and no spin–orbit coupling. It has an isotropic (Fermi contact) part and a dipolar one, and its principal values include both. The core's polarisation is included for O, and left out for the metals. The nuclear g-factors are 5.586 for ¹H, −0.758 for ¹⁷O, 1.231 for ¹¹⁵In, 1.344 for ⁶⁹Ga and 0.350 for ⁶⁷Zn, from PySCF's table. An atom's spin is that within its own sphere, so the atoms' spins add up to less than one, and H's small sphere holds only about 37% of a neutral H atom's. The spread is the share of the atoms over which the spin lies, by the participation ratio of their spins' sizes. The pattern's standard deviation is that in field of all the ESR lines together, resolved splittings included, from the couplings of all the cell's In, Ga and H, taken as those isotopes, over all directions, at a g of 2 and in a much greater field. It isn't one line's width, and where one nucleus gives most of it, ESR may see separate lines. In, Ga and Zn count as bonded to O within 2.65, 2.35 and 2.5 Å, and to H within 2.45, 2.2 and 2.25, and H to O within 1.3.", "film's_making": "The film is modelled by 7 cubic, periodic and stoichiometric cells of 162 atoms, with no surface and no hydrogen of their own. A learned potential cooled each from a melt, at 10 K/ps from 1,900 to 700 K, at no pressure. 3 more of this film's cells were dropped for beginning to crystallise. r²SCAN relaxed the cells to zero pressure, though a cube keeps a shear stress of about 1 GPa, and aged them: it put a vacancy (neutral, and +2) or a proton at each O, or a hydride beside each metal atom, relaxed, undid that and relaxed again, and kept any form that was over 0.04 eV lower with no O–O or metal–metal bond. A wider search can still find lower ones. A sputtered or ALD film isn't made so, and its structure may differ.", "known_errors": "Such a form is almost never the stable one, and many sites have none. Of about 2,100, 99% lay over the mean of the two neighbouring charges in HSE06, and a neutral H atom by 1.7 to 3.2 eV. In eight small radicals in r²SCAN, each element's largest principal values were on average within 3% of those of PySCF with all electrons. In another, whose spin lies in a p orbital of O, r²SCAN's isotropic part there was 50% too large, and HSE06's 4%. At a Zn with spin in its d shell, the core's term that is left out can exceed the isotropic coupling. In six defects' cells in r²SCAN, four k-points moved the largest isotropic coupling by at most 3%, though in three the gap closed, so a larger cell, which wasn't tried, might not hold the electron so. LAK's and HSE06's values are at r²SCAN's structure, and would differ at their own. No second code has repeated a film.", "lab_check": "Against the largest principal values at ten nuclei, of interstitial Zn in ZnSe, H in CaF₂, muonium in MgO and the radicals ZnH, GaO and InO, HSE06's median miss was 5%, with eight within 30%, which passes our bars of 15% and three quarters. r²SCAN's was 5%, and LAK's 6%. But the only Ga and In among them, in GaO and InO, were 46 and 68% too small in HSE06, 30 and 44% in r²SCAN, and 10 and 12% in LAK. We found no measured coupling of a vacancy, or in a film.", "series": "Hyperfine couplings: oxygen vacancies in amorphous In–Ga–Zn oxide (In:Ga:Zn = 2:1:3)", "cell": {"name": "cell 7, site 115", "atoms_with_no_defect": "In24 Ga12 Zn36 O90", "side_Å": 12.76, "film's_density_g/cm³": 6.06}, "charge": "+1", "metals_about_the_vacant_site_in_the_perfect_film": "In2Zn", "atoms_within_4_Å_of_the_defect_or_described_below,_by_their_numbers_in_this_cell,_xyz_in_Å": "the vacant site: 0.00 0.00 0.00; In 1: 1.97 0.09 0.59; In 17: -0.46 1.36 -1.76; Zn 70: 0.33 -1.91 -1.32; O 142: -0.85 -0.67 -2.52; O 131: 1.76 -2.12 0.24; O 95: -2.39 1.10 -1.03; O 76: 1.66 1.31 -2.05; In 19: -2.85 0.53 0.93; In 4: -0.12 -0.49 3.11; O 88: -0.12 3.12 -0.51; O 79: -2.92 -1.49 0.07; O 106: 1.92 -0.35 2.71; O 101: -2.08 -0.24 2.67; O 110: -0.46 -2.62 2.13; Zn 52: -2.75 -0.88 -1.87; O 112: 2.50 2.08 1.16; O 125: 1.70 -1.52 -2.61; Ga 30: 1.20 3.28 0.77; O 89: -0.75 -3.40 -0.94; Zn 49: -1.82 -3.07 0.62; O 118: -2.24 2.42 1.59; O 82: 3.66 -0.15 -0.66; Ga 32: 1.13 -3.32 1.53; Zn 67: 2.98 -0.07 -2.54; In 23: 1.73 2.64 -3.60; In 7: 3.53 -1.59 3.55", "electrons": "one more than O²⁻, OH⁻, H⁻ and H₂ need", "spin's_spread": {"r²SCAN": 0.051, "LAK": 0.048, "HSE06": 0.039}, "atom_with_the_most_spin_in_its_sphere": {"r²SCAN": "In 1", "LAK": "In 1", "HSE06": "In 1"}, "nuclei,_which_are_any_H_and_the_atoms_with_the_most_spin_or_contact_density": [{"nucleus": "¹¹⁵In of atom 1", "neighbours": "O at 2.12, 2.13, 2.17 and 2.26 Å; nearest metal In at 3.16 Å", "from_the_defect_Å": 2.06, "in_the_perfect_film": "O at 2.09, 2.11, 2.14, 2.17 and 2.19 Å; nearest metal Zn at 3.07 Å", "moved_from_there_Å": 0.09, "spin_in_s,_p_and_d": {"r²SCAN": "0.107 0.072 0.007", "LAK": "0.114 0.081 0.004", "HSE06": "0.125 0.073 0.008"}, "isotropic_coupling_MHz": {"r²SCAN": 3321, "LAK": 3344, "HSE06": 3542}, "principal_values_MHz": {"r²SCAN": [3243, 3244, 3475], "LAK": [3258, 3260, 3514], "HSE06": [3458, 3459, 3707]}}, {"nucleus": "¹⁷O of atom 131", "neighbours_(and_how_many_O_each_metal_has)": "Ga at 1.87 Å (4 O), Zn at 2.13 Å (4 O), In at 2.20 Å (5 O), In at 2.26 Å (4 O)", "from_the_defect_Å": 2.77, "in_the_perfect_film": "Ga at 1.84 Å (4 O), In at 2.17 Å (5 O), In at 2.19 Å (5 O), Zn at 2.39 Å (5 O)", "moved_from_there_Å": 0.2, "spin_in_s,_p_and_d": {"r²SCAN": "0.007 0.051 0.000", "LAK": "0.007 0.054 0.000", "HSE06": "0.007 0.051 0.000"}, "isotropic_coupling_MHz": {"r²SCAN": -59.1, "LAK": -61.4, "HSE06": -63.5}, "principal_values_MHz": {"r²SCAN": [-49.1, -49.2, -78.9], "LAK": [-51.5, -51.8, -80.8], "HSE06": [-53.0, -53.3, -84.1]}}, {"nucleus": "¹⁷O of atom 112", "neighbours_(and_how_many_O_each_metal_has)": "Ga at 1.81 Å (4 O), Zn at 2.03 Å (4 O), In at 2.13 Å (4 O), Zn at 2.37 Å (4 O)", "from_the_defect_Å": 3.45, "in_the_perfect_film": "Ga at 1.81 Å (4 O), Zn at 2.06 Å (4 O), In at 2.14 Å (5 O), Zn at 2.31 Å (5 O)", "moved_from_there_Å": 0.07, "spin_in_s,_p_and_d": {"r²SCAN": "0.005 0.046 0.000", "LAK": "0.005 0.049 0.000", "HSE06": "0.006 0.045 0.000"}, "isotropic_coupling_MHz": {"r²SCAN": -47.2, "LAK": -47.4, "HSE06": -50.6}, "principal_values_MHz": {"r²SCAN": [-38.1, -38.1, -65.6], "LAK": [-38.3, -38.6, -65.3], "HSE06": [-41.3, -41.4, -69.1]}}, {"nucleus": "¹¹⁵In of atom 17", "neighbours": "O at 2.08, 2.10, 2.14, 2.19 and 2.20 Å; nearest metal In at 3.13 Å", "from_the_defect_Å": 2.27, "in_the_perfect_film": "O at 2.09, 2.15, 2.15, 2.15 and 2.17 Å; nearest metal Zn at 3.15 Å", "moved_from_there_Å": 0.15, "spin_in_s,_p_and_d": {"r²SCAN": "0.002 0.003 0.004", "LAK": "0.001 0.002 0.005", "HSE06": "0.003 0.004 0.004"}, "isotropic_coupling_MHz": {"r²SCAN": 62.5, "LAK": 21.8, "HSE06": 74.9}, "principal_values_MHz": {"r²SCAN": [54.2, 55.8, 77.5], "LAK": [13.1, 14.6, 37.8], "HSE06": [65.8, 67.1, 91.9]}}, {"nucleus": "¹¹⁵In of atom 23", "neighbours": "O at 2.04, 2.11, 2.12, 2.15 and 2.26 Å; nearest metal Ga at 2.93 Å", "from_the_defect_Å": 4.78, "in_the_perfect_film": "O at 2.02, 2.12, 2.14, 2.14 and 2.24 Å; nearest metal Ga at 2.93 Å", "moved_from_there_Å": 0.05, "spin_in_s,_p_and_d": {"r²SCAN": "0.004 0.003 0.001", "LAK": "0.004 0.003 0.001", "HSE06": "0.005 0.003 0.000"}, "isotropic_coupling_MHz": {"r²SCAN": 130, "LAK": 117, "HSE06": 124}, "principal_values_MHz": {"r²SCAN": [127, 127, 137], "LAK": [114, 114, 124], "HSE06": [121, 121, 131]}}, {"nucleus": "¹¹⁵In of atom 7", "neighbours": "O at 2.10, 2.13, 2.19, 2.20, 2.27 and 2.37 Å; nearest metal In at 3.06 Å", "from_the_defect_Å": 5.25, "in_the_perfect_film": "O at 2.10, 2.12, 2.17, 2.22, 2.25 and 2.44 Å; nearest metal In at 3.07 Å", "moved_from_there_Å": 0.03, "spin_in_s,_p_and_d": {"r²SCAN": "0.003 0.002 0.001", "LAK": "0.003 0.002 0.001", "HSE06": "0.003 0.002 0.001"}, "isotropic_coupling_MHz": {"r²SCAN": 98, "LAK": 81, "HSE06": 91}, "principal_values_MHz": {"r²SCAN": [94, 94, 105], "LAK": [77, 77, 88], "HSE06": [87, 87, 98]}}], "ESR_pattern's_standard_deviation_mT": {"whole": {"r²SCAN": 341.5, "LAK": 343.7, "HSE06": 364.1}, "without_the_nucleus_that_adds_most": {"r²SCAN": 20.4, "LAK": 15.8, "HSE06": 19.9}}, "run_times": ["r²SCAN single point with spin, and hyperfine couplings, in VASP (161 atoms): 2,552 s on 16 vCPUs (Intel Xeon).", "LAK single point with spin, and hyperfine couplings, in VASP (161 atoms): 3,073 s on 16 vCPUs (Intel Xeon).", "HSE06 single point with spin, and hyperfine couplings, in VASP (161 atoms): 3,093 s on 32 vCPUs (Intel Xeon)."]}